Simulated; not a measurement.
{"formula": "CdCl2", "space_group": "R-3m", "property": "the phonon spectrum, its stability, and the vibrational entropy and zero-point energy", "method": {"name": "harmonic phonons, starting from the crystal as relaxed in r²SCAN+rVV10", "program": "dft", "settings": {"functional": "r2SCAN"}, "run_in": "r²SCAN+rVV10", "as_run": ["Harmonic phonons with r²SCAN+rVV10, by frozen waves at 8 distinct wavevectors, interpolated by phonopy from a superlattice that is at least 14 Å across. The LO–TO splitting is from Born charges and ε∞ found by perturbation theory with r²SCAN."], "by_quantity": ["standard entropy: r²SCAN+rVV10, harmonic, at 298 K", "heat capacity: r²SCAN+rVV10, harmonic, at constant volume, at 298 K", "highest phonon at Γ without LO–TO splitting: r²SCAN+rVV10, harmonic"], "in_general": "Force constants come from frozen waves, after relaxing the crystal again if the functional is another, and the LO–TO splitting from Born charges. Anharmonicity is left out, so a structure that heat keeps stable can have imaginary modes. Soft modes depend strongly on the cell, and therefore on the functional. Nine in ten simple crystals' entropies lie within 6% of measured ones (76 tests; CRC Handbook; Robie and Hemingway, 1995). The DFT code gives the forces and Born charges. Our own scripts find the force constants and frequencies at the calculated wavevectors. phonopy interpolates between them, and the scripts sum over its modes."}, "notes": ["Harmonic phonons with r²SCAN+rVV10, by frozen waves at 8 distinct wavevectors, interpolated by phonopy from a superlattice that is at least 14 Å across. The LO–TO splitting is from Born charges and ε∞ found by perturbation theory with r²SCAN.", "Dispersion: every mode's frequency in cm⁻¹ along three lines from Γ, in the reciprocal axes of the conventional cell, up to the wave that doubles the primitive cell. A point with * is interpolated. At ζ = 0 the modes have the field of a long wave along that line."], "values": {"has_no_imaginary_phonon_by_r²SCAN+rVV10": true, "lowest_optical_phonon_at_Γ_(negative_if_imaginary)_by_r²SCAN+rVV10_in_cm⁻¹": 136, "highest_phonon_at_Γ_without_the_LO_shift_by_r²SCAN+rVV10_in_cm⁻¹": 233, "lowest_phonon_among_the_waves_that_double_the_cell_(negative_if_imaginary)_by_r²SCAN+rVV10_in_cm⁻¹": 25, "most_imaginary_phonon_(negative_or_0_if_there_is_none)_by_r²SCAN+rVV10_in_cm⁻¹": 0, "top_of_the_phonon_spectrum_by_r²SCAN+rVV10_in_cm⁻¹": 245, "mean_phonon_frequency_by_r²SCAN+rVV10_in_cm⁻¹": 149, "ratio_of_the_lowest_phonon_gap's_upper_edge_to_its_lower_(1_if_there_is_no_gap)_by_r²SCAN+rVV10": 1.06, "zero-point_energy_by_r²SCAN+rVV10_in_meV_per_atom": 27.7, "vibrational_entropy_at_298_K_by_r²SCAN+rVV10_in_J/(K·mol_of_atoms)": 37.6, "harmonic_heat_capacity_at_298_K_by_r²SCAN+rVV10_in_J/(K·mol_of_atoms)": 23.7}, "structure": {"cell": {"a": 3.833, "c": 17.451}, "sites": [["Cd", "3a", 0, 0, 0], ["Cl", "6c", 0, 0, 0.2511]], "relaxed_in": "r²SCAN+rVV10", "starting_structure": "a measured one from the Crystallography Open Database"}, "notes_on_the_results": {"notes": ["Stability: no mode is imaginary at the wavevectors that were calculated, and the interpolation finds none between them, though it can miss a weak instability to a uniform strain.", "At Γ the optical modes are at 136 (×2), 158 (×2), 208 and 233 cm⁻¹. That is without the field of a longitudinal wave, with which the highest is 238 cm⁻¹. The whole spectrum's top is 245 cm⁻¹.", "On the zone's boundary, where a wave doubles the cell, the lowest mode at each point is 25 cm⁻¹ at q = (0, 0, 3/2), 44 cm⁻¹ at q = (0, 1/2, 1) and 49 cm⁻¹ at q = (1/2, 0, 1/2). The softest has 64% of its kinetic energy on Cd and 36% on Cl, and moves the atoms mostly perpendicular to c. Here q is in the reciprocal axes of the conventional cell.", "Branches, with each element's share of their kinetic energy: 3 from 0 to 114 cm⁻¹ (75% Cd, 25% Cl); 6 from 120 to 245 cm⁻¹ (87% Cl, 13% Cd). The gap between them is 6 cm⁻¹ wide, and the frequency of its upper edge is 1.06 times that of its lower edge.", "The mean frequency is 149 cm⁻¹. By element it is 99 for Cd and 174 for Cl. At 298 K the root-mean-square displacement along one axis, averaged over all directions, is 0.143 Å for Cd and 0.136 Å for Cl.", "The zero-point energy is 27.7 meV per atom, and the vibrational free energy, with it, is −35 meV per atom at 298 K, −182 at 600 K and −437 at 1000 K. At 298 K the entropy is 37.6 and the heat capacity at constant volume 23.7 J/(K·mol of atoms), which is 95% of 3R. These leave out anharmonicity and thermal expansion.", "Along (ζ, 0, 0), ζ = 0: 0 (×3), 136 (×2), 158, 208, 233, 235; ζ = 3/8*: 46, 61, 108, 128, 176, 187, 197, 225, 237; ζ = 3/4: 38, 51, 82, 128, 174, 178, 209, 217, 225; ζ = 9/8*: 32, 35, 52, 128, 145, 169, 185, 222, 236; ζ = 3/2: 44, 67, 114, 120, 164, 194, 197, 232, 240.", "Along (ζ, ζ, 0), ζ = 0: as above; ζ = 1/6*: 39, 60, 90, 147, 152, 186, 202, 223, 236; ζ = 1/4: 46, 84, 104, 146, 163, 189, 217, 221, 231; ζ = 1/3*: 45, 99, 99, 155, 162, 187, 219, 226, 228; ζ = 1/2: 44, 67, 114, 120, 164, 194, 197, 232, 240.", "Along (0, 0, ζ), ζ = 0: 0 (×3), 136 (×2), 158 (×2), 233, 238; ζ = 3/8*: 11 (×2), 17, 135 (×2), 159 (×2), 230, 240; ζ = 3/4*: 19 (×2), 32, 132 (×2), 160 (×2), 226, 243; ζ = 9/8*: 23 (×2), 42, 131 (×2), 161 (×2), 223, 244; ζ = 3/2: 25 (×2), 46, 131 (×2), 161 (×2), 221, 245."]}, "run_times": {"this_calculation": ["r²SCAN+rVV10 single point, 16 runs: from 17 s (3 atoms, 256 k-points) to 84 s (6 atoms, 128 k-points) on 4 vCPUs (AMD EPYC), summing to 15 min.", "r²SCAN+rVV10 single point, 12 runs (12 atoms, 64 k-points): 31 to 68 s each on 16 vCPUs (AMD EPYC), summing to 11 min.", "r²SCAN DFPT permittivity and Born charges with their ground state (3 atoms, 196 k-points, 256-point k-mesh for the field's response in a reduced basis): 68 s on 4 vCPUs (AMD EPYC).", "phonopy, phonon spectrum and thermal properties from given force constants (3 atoms): 2 s on 4 vCPUs (Intel Xeon).", "phonopy, phonon dispersion from given force constants (3 atoms): 2 s on 4 vCPUs (Intel Xeon).", "Together these used 4.0 vCPU-hours."]}}